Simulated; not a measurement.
{"formula": "Cs2K3NaCl6", "space_group": "C2/m", "property": "spin–orbit splittings at the band edges", "method": {"name": "r²SCAN with spin–orbit coupling", "program": "dft", "known_error": "In our tests on 11 semiconductors with no atom heavier than tellurium, r²SCAN's split-off energies were typically 5% under the measured ones (in Carrier and Wei, arXiv:cond-mat/0403409), while its gaps are usually too narrow, and its spin splittings have had only one test against measurement (Sakano et al., arXiv:1205.3005)."}, "notes": ["The bands, and so the gap, were made self-consistent with spin–orbit coupling, with no atom moved.", "The crystal has an inversion, which with time reversal keeps every level twofold, so no band's spins are split.", "The remaining notes are on the crystal's structure and ground state.", "The gap of a halide in r²SCAN+rVV10 is typically 25 to 35% too narrow, by our tests."], "structure": {"cell": {"a": 7.938, "b": 13.611, "c": 7.734, "beta": 109.9}, "sites": [["Cs", "4g", 0, 0.167, 0], ["K", "2c", 0, 0, 0.5], ["K", "4h", 0, 0.3308, 0.5], ["Na", "2b", 0, 0.5, 0], ["Cl", "4i", 0.2957, 0, 0.2456], ["Cl", "8j", 0.2414, 0.3481, 0.2653]], "relaxed_in": "r²SCAN+rVV10", "starting_structure": "a calculated one from the Alexandria database"}, "values": {"r²SCAN_gap_without_the_coupling_eV": 5.57, "r²SCAN_gap_with_the_coupling_eV": 5.55, "valence_top_at": "Γ", "conduction_bottom_at": "Γ", "valence_spin_splitting_meV": 0, "valence_spin_splitting_coefficient_α_eV_Å": 0, "conduction_spin_splitting_meV": 0, "conduction_spin_splitting_coefficient_α_eV_Å": 0}, "ground_state": {"method": "r²SCAN+rVV10", "program": "dft", "energy_above_hull_meV_per_atom": 58, "magnetic_order": "none"}, "notes_on_the_results": {"notes": ["Without the coupling, neither edge is a threefold level that lies clear of the other bands, so no split-off energy is given."]}, "run_times": {"this_property": ["r²SCAN single point, 2 runs (12 atoms): 5 s (3×3×3 k-mesh) and 28 s (96 k-points) on 4 vCPUs (Intel Xeon).", "r²SCAN single point with band energies (12 atoms, 3×3×3 k-mesh, bands at 80 k-points): 6 s on 16 vCPUs (AMD EPYC).", "r²SCAN single point with band energies, 2 runs (12 atoms, 3×3×3 k-mesh): 9 s (bands at 20 k-points) and 16 s (bands at 15 k-points) on 4 vCPUs (Intel Xeon).", "r²SCAN+SOC single point with band energies (12 atoms, 3×3×3 k-mesh, with a search for the band edges over many further k-points): 11 s on 16 vCPUs (Intel Xeon).", "Together these used 8.4 vCPU-minutes."]}}